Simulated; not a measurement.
{"series": "The Si vacancy on Pd2Si (Fe2P type)", "what_changes": "the face", "about": "These values are gathered from the members' own records, and the series may have further members that aren't given here. A pair of members is compared in the methods that have both. The methods disagree on it if two put it in opposite orders, each by more than any stated margin, and it's otherwise too close to tell if one is within that margin. Signs are counted likewise. A percentage is null where the mean size is within the margin. Agreement between methods doesn't show that they're right.", "quantities": [{"quantity": "its migration barrier in the easiest direction, in eV", "methods_and_checks": ["Plane-wave DFT, on the structures of each member's meta-GGA, which began from a learned potential's search. PBEsol and RPBE are single points. A migration barrier is the highest saddle of the lowest route found on which the defect advances without end, over the lowest form that has the same atoms, which needn't lie on that route. The faces are bare and relaxed, and are ideal cuts unless a note says otherwise. A plane's energy here is the mean of an ideal cut's two sides, so a single face of another plane can be lower. This method missed its lab check. The main method differed from 11 measured barriers of a metal's own adatom, on faces of Al, Cu, Ir, Rh and W, by 22% on average (9 too high), and gave no value for 1 more. Our limit for passing is 20%. Vacancies, formation energies and compounds' faces are unchecked."], "members": [{"member": "(0001)", "note": "Its cell has 81 sites.", "r²SCAN": 0.97, "PBEsol": 1.06, "RPBE": 0.93}, {"member": "(10-10)", "note": "Its cell has 90 sites.", "r²SCAN": 1.42, "PBEsol": 1.53, "RPBE": 1.31}, {"member": "(10-11)", "note": "Its cell has 87 sites. On the potential it also had a lower form that was too wide, deep or tangled to be followed.", "r²SCAN": 1.43, "PBEsol": 1.44, "RPBE": 1.35}, {"member": "(11-20)", "note": "Its cell has 208 sites. In r²SCAN the Si vacancy on (11-20) rests at 0 K as Pd vacancy and Pd on Si's site, which is 0.25 eV lower, and its barrier counts from there. From the route's own lowest form its barrier is 0.51 eV in r²SCAN. In r²SCAN the Pd adatom on (11-20) forms for under 0.15 eV, so in equilibrium this face wouldn't stay as it was cut. In r²SCAN the Pd vacancy on (11-20) forms for under 0.15 eV, so in equilibrium this face wouldn't stay as it was cut.", "r²SCAN": 0.71, "PBEsol": 0.74, "RPBE": 0.49}, {"member": "(11-21)", "note": "Its cell has 216 sites. Its face's top atoms have shifted, to a form that DFT puts under the ideal cut. Its lowest form, or one on its route, disturbs atoms half a cell apart, and so feels its own image. A larger cell could change its energies by more than in our tests. No wider cell was run, for its cost. From r²SCAN with 108 sites to r²SCAN with the 216 that are used, its barrier across [11-2] goes from 2.17 to 1.87 eV. That may come from the cell, or from a form or route that one search missed.", "r²SCAN": 1.87, "PBEsol": 1.82, "RPBE": 1.75}], "agreement": {"margin": 0.05, "all methods": {"on_each_member's_sign": {"agree": 5, "disagree": 0}, "on_each_pair's_order": {"agree": 9, "disagree": 0, "too_close_to_tell": 1}}, "PBEsol against r²SCAN": {"on_each_member's_sign": {"agree": 5, "disagree": 0}, "on_each_pair's_order": {"agree": 9, "disagree": 0, "too_close_to_tell": 1}, "mean_difference": 0.038, "mean_absolute_difference_as_percent_of_the_mean_size": 4.5, "mean_absolute_difference_in_changes_between_members_as_percent_of_their_mean_size": 14.4}, "RPBE against r²SCAN": {"on_each_member's_sign": {"agree": 5, "disagree": 0}, "on_each_pair's_order": {"agree": 9, "disagree": 0, "too_close_to_tell": 1}, "mean_difference": -0.114, "mean_absolute_difference_as_percent_of_the_mean_size": 8.9, "mean_absolute_difference_in_changes_between_members_as_percent_of_their_mean_size": 14.4}}}, {"quantity": "its activation energy in the easiest direction, with its effective formation from the bulk at the exact composition, in eV", "methods_and_checks": ["Plane-wave DFT, on the structures of each member's meta-GGA, which began from a learned potential's search. PBEsol and RPBE are single points. A migration barrier is the highest saddle of the lowest route found on which the defect advances without end, over the lowest form that has the same atoms, which needn't lie on that route. The faces are bare and relaxed, and are ideal cuts unless a note says otherwise. A plane's energy here is the mean of an ideal cut's two sides, so a single face of another plane can be lower. This method missed its lab check. The main method differed from 11 measured barriers of a metal's own adatom, on faces of Al, Cu, Ir, Rh and W, by 22% on average (9 too high), and gave no value for 1 more. Our limit for passing is 20%. Vacancies, formation energies and compounds' faces are unchecked."], "members": [{"member": "(0001)", "note": "Its cell has 81 sites. The crystal distorts easily: one vacancy or antisite can shift half of the bulk cell's atoms by about 0.08 Å or more, so its defects' energies and entropies may depend on the cell more than most crystals' do. The perfect crystal is close to unstable: its cell's softest vibration, of 0.4 THz, goes to 0.8i THz when its lengths grow by 1%. So its harmonic entropies and prefactors, and the numbers of defects and rates that rest on them, may be off tenfold or more.", "r²SCAN": 1.81, "PBEsol": 1.93, "RPBE": 1.59}, {"member": "(10-10)", "note": "Its cell has 90 sites. The crystal distorts easily: one vacancy or antisite can shift half of the bulk cell's atoms by about 0.08 Å or more, so its defects' energies and entropies may depend on the cell more than most crystals' do. The perfect crystal is close to unstable: its cell's softest vibration, of 0.4 THz, goes to 0.8i THz when its lengths grow by 1%. So its harmonic entropies and prefactors, and the numbers of defects and rates that rest on them, may be off tenfold or more.", "r²SCAN": 2.0, "PBEsol": 2.13, "RPBE": 1.73}, {"member": "(10-11)", "note": "Its cell has 87 sites. On the potential it also had a lower form that was too wide, deep or tangled to be followed. The crystal distorts easily: one vacancy or antisite can shift half of the bulk cell's atoms by about 0.08 Å or more, so its defects' energies and entropies may depend on the cell more than most crystals' do. The perfect crystal is close to unstable: its cell's softest vibration, of 0.4 THz, goes to 0.8i THz when its lengths grow by 1%. So its harmonic entropies and prefactors, and the numbers of defects and rates that rest on them, may be off tenfold or more.", "r²SCAN": 1.97, "PBEsol": 1.96, "RPBE": 1.71}, {"member": "(11-20)", "note": "Its cell has 208 sites. In r²SCAN the Si vacancy on (11-20) rests at 0 K as Pd vacancy and Pd on Si's site, which is 0.25 eV lower, and its barrier counts from there. From the route's own lowest form its barrier is 0.51 eV in r²SCAN. In r²SCAN the Pd adatom on (11-20) forms for under 0.15 eV, so in equilibrium this face wouldn't stay as it was cut. In r²SCAN the Pd vacancy on (11-20) forms for under 0.15 eV, so in equilibrium this face wouldn't stay as it was cut. The crystal distorts easily: one vacancy or antisite can shift half of the bulk cell's atoms by about 0.08 Å or more, so its defects' energies and entropies may depend on the cell more than most crystals' do. The perfect crystal is close to unstable: its cell's softest vibration, of 0.4 THz, goes to 0.8i THz when its lengths grow by 1%. So its harmonic entropies and prefactors, and the numbers of defects and rates that rest on them, may be off tenfold or more.", "r²SCAN": 1.58, "PBEsol": 1.86, "RPBE": 1.3}, {"member": "(11-21)", "note": "Its cell has 216 sites. Its face's top atoms have shifted, to a form that DFT puts under the ideal cut. Its lowest form, or one on its route, disturbs atoms half a cell apart, and so feels its own image. A larger cell could change its energies by more than in our tests. No wider cell was run, for its cost. From r²SCAN with 108 sites to r²SCAN with the 216 that are used, its barrier across [11-2] goes from 2.17 to 1.87 eV. That may come from the cell, or from a form or route that one search missed. The crystal distorts easily: one vacancy or antisite can shift half of the bulk cell's atoms by about 0.08 Å or more, so its defects' energies and entropies may depend on the cell more than most crystals' do. The perfect crystal is close to unstable: its cell's softest vibration, of 0.4 THz, goes to 0.8i THz when its lengths grow by 1%. So its harmonic entropies and prefactors, and the numbers of defects and rates that rest on them, may be off tenfold or more.", "r²SCAN": 2.75, "PBEsol": 2.76, "RPBE": 2.45}], "agreement": {"margin": 0.05, "all methods": {"on_each_member's_sign": {"agree": 5, "disagree": 0}, "on_each_pair's_order": {"agree": 8, "disagree": 0, "too_close_to_tell": 2}}, "PBEsol against r²SCAN": {"on_each_member's_sign": {"agree": 5, "disagree": 0}, "on_each_pair's_order": {"agree": 8, "disagree": 0, "too_close_to_tell": 2}, "mean_difference": 0.106, "mean_absolute_difference_as_percent_of_the_mean_size": 5.4, "mean_absolute_difference_in_changes_between_members_as_percent_of_their_mean_size": 27.7}, "RPBE against r²SCAN": {"on_each_member's_sign": {"agree": 5, "disagree": 0}, "on_each_pair's_order": {"agree": 9, "disagree": 0, "too_close_to_tell": 1}, "mean_difference": -0.266, "mean_absolute_difference_as_percent_of_the_mean_size": 13.2, "mean_absolute_difference_in_changes_between_members_as_percent_of_their_mean_size": 7.1}}}]}